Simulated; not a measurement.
{"formula": "CaCo2C2", "space_group": "I4/mmm", "property": "orbital make-up of the electronic states", "method": {"name": "r²SCAN, with Löwdin's projections of the states", "program": "our DFT code", "known_error": "In our tests on 61 crystals, our DFT code and VASP agreed within 0.05 eV on a centre and 1 point on a share nine times in ten, but another choice of orbitals often changes a share by 10 to 60% of itself, and typically moves a centre by 0.1 eV, or by 0.3 for an early metal's d and 0.7 for a metal's p."}, "notes": ["Our DFT code projects the states on free atoms' orbitals, made orthogonal by Löwdin's method, and our own script averages over energy, so counts and shares are approximate.", "A shell's centre is the mean energy of the middle 80% of its filled states, over all its element's atoms, and its marks are the means around their 10% and 90% points. Its count includes its share of the bonds, so a formally empty shell has one too.", "Energies are from the Fermi level, and states are counted down to −12 eV, or −17 for C 2p. A shell may have gaps between its marks, so its centre is a mean and needn't be a level. Weight in a distant band can pull a mark far out, and the centre too.", "Densities of states are of both spins, and are converged to about 5%, except beside narrow peaks and in dips. Those at the Fermi level are averaged over about 0.1 eV, so beside a steep edge they take in its tail.", "The rest of the states lies in shells that aren't named, such as most elements' outer s, or in no orbital, as between the atoms. Most metals' empty p shells aren't projected on, so their neighbours' counts and shares take in part of that weight.", "The empty d shell of Ca is projected on for the shares, and not for the counts.", "The d shell of Ca is wide enough to take in part of the neighbours' states, so its weight at the Fermi level can be too high.", "The remaining notes are on the crystal's structure and ground state.", "r²SCAN puts the magnetic metals Cr, Fe and Co too low in energy beside many of their compounds, so one that has been made can seem unstable, most of all where that element is among its competing phases."], "values": {"filled_shells": {"Co 3d": {"electrons_per_atom": 7.7, "centre_eV": -2.93, "lower_mark_eV": -5.6, "upper_mark_eV": -1.0}, "C 2p": {"electrons_per_atom": 3.5, "centre_eV": -4.69, "lower_mark_eV": -6.4, "upper_mark_eV": -1.8}}, "states_at_the_fermi_level_per_eV_per_atom": 0.22, "mean_states_per_eV_per_atom_in_ranges_from_the_fermi_level": {"−1.5 to 0 eV": 0.61, "−0.3 to 0 eV": 0.24, "0 to 0.3 eV": 0.23, "0 to 1.5 eV": 0.54}, "shares_at_the_fermi_level_percent": {"Co 3d": 50, "C 2p": 32, "Ca 3d": 10, "the rest": 9}, "states_at_the_fermi_level_per_eV_per_atom_of_its_element": {"Ca 3d": 0.11, "Co 3d": 0.28, "C 2p": 0.18}}, "structure": {"cell": {"a": 3.326, "c": 10.246}, "sites": [["Ca", "2a", 0, 0, 0], ["Co", "4d", 0, 0.5, 0.25], ["C", "4e", 0, 0, 0.3431]], "relaxed_in": "r²SCAN", "starting_structure": "a calculated one from the Alexandria database"}, "ground_state": {"method": "r²SCAN", "program": "our DFT code", "energy_above_hull_meV_per_atom": 105, "magnetic_order": "none"}, "notes_on_the_results": {"notes": ["Within 1.5 eV of the Fermi level the density of states, per eV and atom and averaged over about 0.1 eV, is highest (1.20) at −1.35 eV. It stays above half of that from −2.28 to −0.93 eV, which reaches beyond those 1.5 eV. Within 1.5 eV of the Fermi level it is lowest (0.22) at +0.10 eV."]}, "run_times": {"this_property": ["Our DFT code, r²SCAN single point with density of states, 2 runs (5 atoms, 11×11×11 k-mesh, 21×21×21 k-mesh for the density of states): 27 to 33 s each on 4 vCPUs (AMD EPYC).", "Of these, the runs added for the analysis of the shells (methods run: r²SCAN) used 1.8 vCPU-minutes.", "Of these, the runs added for the analysis of the Fermi level (methods run: r²SCAN) used 2.2 vCPU-minutes.", "A calculation may also rest on runs that weren't added for it."]}}